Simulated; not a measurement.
{"formula": "Ag3OsBr8", "space_group": "C222", "property": "relaxed structure and formation energy", "method": {"name": "r²SCAN+rVV10", "program": "dft"}, "notes": ["A learned potential took the relaxation's first steps, and DFT finished it. No distortion of lower symmetry was looked for, except any that an order of spins or orbitals brings, so the crystal may be unstable against one.", "The values with spin–orbit coupling rest on a further run, with no atom moved and the spins started along c. All the others leave it out.", "The hull is built from a list of measured and predicted phases of these elements, in the same method. Most of those were relaxed by a learned potential and then loosely by DFT, which in a few left the potential's cell as it was.", "In our tests the cohesive energies of 22 transition metals missed by 0.4 eV per atom on average, and a compound carries its elements' errors in proportion.", "The states at the Fermi level are averaged over about 0.1 eV.", "A label such as Ag1 counts that element's sites, in the structure's order.", "The formation energy is relative to fcc Ag, hcp Os and solid Br₂.", "Our list of phases has no other structure of this formula, so none was compared.", "Without a U, r²SCAN+rVV10 can turn an insulating oxide or halide with moments into a metal.", "The magnetic orders were compared without spin–orbit coupling, which is strong on Os, and can change which is lowest.", "r²SCAN+rVV10 can give a metal moments that are too large, or that the real one lacks, and can choose the wrong order."], "structure": {"cell": {"a": 7.483, "b": 10.929, "c": 8.133}, "sites": [["Ag", "2a", 0, 0, 0], ["Ag", "4k", 0.25, 0.25, 0.7629], ["Os", "2d", 0, 0, 0.5], ["Br", "4g", 0, 0.2423, 0], ["Br", "4h", 0, 0.2283, 0.5], ["Br", "8l", 0.2366, -0.0045, 0.7128]], "relaxed_in": "r²SCAN+rVV10", "before_relaxation": {"source": "a calculated one from the Alexandria database", "space_group": "C222", "cell": {"a": 7.664, "b": 11.603, "c": 8.323}, "sites": [["Ag", "2a", 0, 0, 0], ["Ag", "4k", 0.25, 0.25, 0.7632], ["Os", "2d", 0, 0, 0.5], ["Br", "4g", 0, 0.2255, 0], ["Br", "4h", 0, 0.2158, 0.5], ["Br", "8l", 0.2312, 0.0037, 0.7104]]}}, "values": {"formation_energy_eV_per_atom": -0.305, "energy_above_hull_meV_per_atom": 22, "cohesive_energy_eV_per_atom": 2.8, "band_gap_eV": 0.0, "states_at_fermi_level_per_eV_per_atom": 0.35, "unenhanced_sommerfeld_coefficient_mJ_per_K2_per_mol_of_atoms": 0.82, "density_g_per_cm3": 5.76, "volume_Å3_per_atom": 27.71, "magnetic_order": "antiferromagnetic", "kind_of_order_is_decided_in_this_method": true, "net_moment_μB_per_formula_unit": 0.0, "formation_energy_with_spin_orbit_eV_per_atom": -0.306, "band_gap_with_spin_orbit_eV": 0.0, "states_at_fermi_level_with_spin_orbit_per_eV_per_atom": 0.41, "dimensions_of_bonding": 3, "is_polar": false, "nearest_neighbours_Å": {"Os–Br": 2.48, "Ag–Br": 2.65}, "neighbours": {"Ag1": "6 Br (2 at 2.65 and 4 at 2.93 Å) [AgBr₆ octahedron, uneven bonds, angles 74 to 106°]", "Ag2": "6 Br (2 at 2.69, 2 at 2.81 and 2 at 2.85 Å) [AgBr₆ octahedron, angles 78 to 99°]", "Os": "6 Br (4 at 2.48 and 2 at 2.50 Å) [OsBr₆ octahedron]", "Br1": "3 Ag (1 at 2.65 and 2 at 2.69 Å)", "Br2": "1 Os at 2.50 Å and 2 Ag at 2.85 Å", "Br3": "1 Os at 2.48 Å and 2 Ag at 2.81 and 2.93 Å"}, "shortest_distances_of_other_pairs_Å": {"Ag–Ag": 3.83, "Ag–Os": 3.94}, "lowest_mixture_of_other_formulas": [{"formula": "Ag5Br6", "space_group": "C2/m", "share_of_atoms": 0.55, "formation_energy_eV_per_atom": -0.418, "structure_is_from": "Alexandria"}, {"formula": "OsBr4", "space_group": "Cmmm", "share_of_atoms": 0.25, "formation_energy_eV_per_atom": -0.218, "structure_is_by_analogy": true}, {"formula": "OsBr5", "space_group": "P-1", "share_of_atoms": 0.2, "formation_energy_eV_per_atom": -0.213, "structure_is_from": "OQMD"}], "energy_above_that_mixture_meV_per_atom": 22}, "notes_on_the_results": {"notes": ["Through its 6 Br, Ag1 shares edges with 4 Ag and 2 Os. Through its 6 Br, Ag2 shares edges with 2 Ag and 2 Os, and corners with 4 Ag (Ag–Br–Ag 170 to 176°). Through its 6 Br, Os shares edges with 6 Ag."], "on_the_method": {"known_error": "On compounds with a large volume per atom in our tests, it missed measured formation enthalpies by 0.06 eV per atom and volumes by 1.7% on average. Its competing phases and elements may have used any of our builds. Put on one zero, their energies agreed within 0.13 meV per atom in nine of ten, but about one magnetic run in fifty ended in another state."}}, "run_times": {"relaxation_and_ground_state": ["The learned potential PET-MAD, first guess at the structure, which DFT may not use (12 atoms): 13 s on 4 vCPUs (AMD EPYC).", "r²SCAN+rVV10 single point, 2 runs (12 atoms): 24 s (96 k-points, light settings) and 45 s (36 k-points, spin-polarised) on 4 vCPUs (Intel Xeon).", "r²SCAN+rVV10 single point, 18 runs (spin-polarised): from 8 s (12 atoms, 84 k-points, light settings) to 3.2 min (24 atoms, 144 k-points) on 16 vCPUs, summing to 10 min.", "r²SCAN+rVV10 relaxation (12 atoms, 128 k-points, spin-polarised, 6 steps): 32 s on 16 vCPUs (Intel Xeon).", "r²SCAN+rVV10 single point with band energies (24 atoms, 144 k-points, bands at 124 k-points, spin-polarised): 4.8 min on 16 vCPUs (Intel Xeon).", "r²SCAN+rVV10 single point with density of states (24 atoms, 30 k-points, 240-point k-mesh for the density of states, spin-polarised): 2.2 min on 16 vCPUs (Intel Xeon).", "r²SCAN+rVV10+SOC single point with density of states (24 atoms, 30 k-points, 240-point k-mesh for the density of states): 3.0 min on 16 vCPUs (Intel Xeon).", "Together these used 5.6 vCPU-hours."]}}